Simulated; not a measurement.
{"formula": "Cu3N", "space_group": "Pm-3m", "property": "point defect", "of": {"defect": "Cu vacancy"}, "method": {"name": "r²SCAN supercell at one k-point, searched from several starting structures in PBEsol, corrected for its size, and set against HSE06's band edges", "program": "VASP 6.6.1, with our DFT code for the band edges and the permittivity, and pydefect 0.10.1 for the correction", "known_error": "This sort of defect wasn't checked systematically, but donors' levels deeper than 0.1 eV were 0.4 eV from measured ones on average, and anion vacancies' 0.6 eV; formation energies were 0.5 eV off for Schottky and Frenkel pairs, nearly all in halides, and a like calculation of neutral oxygen vacancies was 0.8 eV off."}, "notes": ["Charges from +1 to −1 were calculated, in a supercell of 64 atoms whose images lie 10.7 Å apart. There, at one mean-value k-point, away from Γ, VASP relaxed eight defect structures with PBEsol, and then, with r²SCAN, the best at each charge that the defect held. A relaxation stops, often at its first step in the second functional, once it is predicted to gain under 4 meV more in the first or 8 meV in the second, and that gain is counted. One that runs out of steps may have up to 50 meV left. The size correction (after Kumagai and Oba) uses a static permittivity of 12.9.", "Aligned by the mean electrostatic potential, HSE06's valence-band top lies 0.70 eV below r²SCAN's, and its conduction-band bottom 0.09 eV below r²SCAN's, whose gap is 0.25 eV with the supercell's settings. Unless it is said below, a deep level stays put while those edges move, so its depth changes by that edge's shift."], "caution": "Some of these results are doubtful; see the notes after them.", "values": {"host_band_gap_eV": 0.87, "stable_charges": [0, -1], "transition_levels": [{"charges": "0/-1", "above_valence_band_eV": 0.07, "below_conduction_band_eV": 0.8, "kind": "shallow acceptor"}], "formation_energy_with_fermi_level_at_valence_band_top_eV": {"0": 1.24, "-1": 1.31}, "formation_energy_with_fermi_level_in_mid_gap_eV": 0.88, "growth_for_these_energies": {"chemical_potentials_from_elements_at_0_K_eV": {"Cu": 0.0}, "in_equilibrium_with": ["the phases into which the crystal would decompose, in its place", "elemental Cu"]}}, "structure": {"cell": {"a": 3.788}, "sites": [["Cu", "3c", 0, 0.5, 0.5], ["N", "1b", 0.5, 0.5, 0.5]], "relaxed_in": "r²SCAN", "starting_structure": "a measured one from the Crystallography Open Database"}, "ground_state": {"method": "r²SCAN", "program": "our DFT code", "energy_above_hull_meV_per_atom": 242, "magnetic_order": "none"}, "notes_on_the_results": {"notes": ["The level (0/−1) is shallow: no deeper state of its hole was found by a search that began in PBEsol, and a hydrogen-like model with a calculated band mass of 0.87 free-electron masses binds it by roughly 0.071 eV.", "At a charge of −1, its 2 nearest N (at first 1.89 Å away) move about 0.05 Å outwards.", "By these energies the crystal can't form from N₂ at 1000 K and 1 bar (−1.03 eV for N), so, of the growths that its competing phases allow, the one that needs the least of that gas is taken, whether or not it is the best. These energies put the crystal 238 meV per atom above its competing phases of other formulas, so it is taken as level with them, which narrows the chemical potentials' range or fixes them.", "With the Fermi level at the valence-band top, the formation energy is 2.88 eV at a charge of +1. By these runs that charge is never stable, and in a larger cell the defect may not keep it.", "No growth is in equilibrium with so unstable a crystal. Its own atoms' chemical potentials are on average 0.24 eV higher than those that are used, and one element's may be several times that, which would shift the formation energies, but not the levels.", "The remaining notes are on the crystal's structure and ground state.", "Learned potentials relaxed some other structures of this formula and put them higher, and DFT didn't calculate them, so one may still be lower.", "In r²SCAN, a gap as narrow as this crystal's is often half the real one, or less."]}, "run_times": {"this_property": ["Our DFT code, r²SCAN single point (4 atoms, 256 k-points): 4 s on 4 vCPUs (AMD EPYC).", "Our DFT code, HSE06 single point with band energies (4 atoms, 256 k-points, bands at 1 k-point): 12 s on 16 vCPUs (AMD EPYC).", "Our DFT code, HSE06 single point (4 atoms, 256 k-points): 6 s on 16 vCPUs (AMD EPYC).", "Our DFT code, r²SCAN single point with band energies (4 atoms, 500 k-points, bands at 4 k-points): 5 s on 4 vCPUs (AMD EPYC).", "Our DFT code, r²SCAN DFPT Γ-point phonons, permittivity and Born charges with their ground state (4 atoms, 500 k-points, 5,324-point k-mesh for the density and further k-points of its own for the field's response): 89 s on 4 vCPUs (Intel Xeon).", "pydefect, finite-size charge corrections, 7 runs: 2 to 3 s each on 4 vCPUs (AMD EPYC), summing to 20 s.", "Its runs, timed or not, include those on the perfect crystal, and any on an element, but not those behind its hull of competing phases."]}}